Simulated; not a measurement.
{"step": "CF2C(O)O* → CFC(O)O* + F*", "face": "Ir(111)", "about": "Part of a network of reactions for the thermal atomic layer deposition of Ir on itself. The slab was cut from the crystal at rev-vdW-DF2's lattice (a = 3.859 Å), and is 11.1 Å thick, with its lowest 67% of atoms held. In rev-vdW-DF2's tests of this slab with Cl, CO and an adatom, a finer k-mesh than the energies' moved an energy of adsorption by up to 0.02 eV (1.0%), a wider cell (where the site was the same) by 0.05 eV (2.3%), and more held layers by 0.06 eV (2.9%), where the percentages are of those energies' mean size.", "method": "Plane-wave PAW DFT in our DFT code. rev-vdW-DF2 made the structures and vibrations, from starts that learned potentials proposed, and r²SCAN+rVV10, optB88-vdW and RPBE are single points on those structures. optB88-vdW is close kin to rev-vdW-DF2, so their agreement shows little, and RPBE has no dispersion, so it binds large fragments too weakly. A star marks what is adsorbed. Each fragment is alone in its cell on a clean face, where a film that grows is crowded and rough. Energies are electronic, with no zero-point energy unless they say so. The slab is Ir96, with its lowest 64 atoms held, in a cell of 1.03 nm² by 27.5 Å, with a dipole correction. Its k-mesh is 2×2 shifted for structures and 3×3 shifted for energies, which are extrapolated from a Gaussian smearing of 0.2 eV. Each energy had a search for lower electronic states. rev-vdW-DF2's also tested for a magnet, and the other methods have spin only where it found one. Wavenumbers are with the slab held still, so by the reduced mass the stretch of a bond to one of its atoms is too low, by up to about half where that atom is much the lighter. Reactants and products are each at their lowest found, and apart, from runs that aren't among those timed here. Atoms count as bonded within 1.22 times the sum of their covalent radii plus 0.1 Å, and hollows of different stacking aren't told apart.", "search": "The learned potential PET-MAD began 18 scans and 40 guesses with the bonds half made, and refined the lowest, which it also tried at 24 other places. Another learned potential climbed from 32 copies of the lowest tops. DFT tried 3 of the lowest paths, and a lower one may exist. Moves between sites and conformers are taken to be faster than the step. One calculator jumped between all these structures, which is the likely cause of any warning on its trajectory's energy.", "known_errors": ["Against 15 barriers of small molecules on Ru, Rh, Ir and NiAl, derived from measurements (three are those of functionals that match molecular beams, one of them RPBE), the mean absolute error was 0.41 eV (46% of the mean size) in rev-vdW-DF2, 0.50 (55%) in r²SCAN+rVV10, 0.35 (39%) in optB88-vdW and 0.16 (18%) in RPBE. On average rev-vdW-DF2 put the 7 from the gas 0.56 eV (77%) too low, the 5 splittings on the surface 0.29 eV (31%) too low and the 3 recombinations 0.28 eV (22%) too high. In rev-vdW-DF2, 29 differences between them of over 0.2 eV (0.87 on average) were 58% off, and 86% had the right sign. So rev-vdW-DF2 missed our pass mark (0.2 eV and 25%, with differences under 50% off and 85% right in sign). RPBE met it. Trends between faces are barely tested. No measured case had a halogen, a precursor or a large ligand, or was on Mo or a silicide.", "A random 162 steps were searched again on PET-MAD alone, about three times as hard and from another seed. In rev-vdW-DF2 its top was over 0.1 eV lower (about 14% of a typical barrier) in 24, and that much higher in 11. Only 10 of the lower ones were converged saddles that lead to the products, and those were at most 0.5 eV lower.", "As a test of the program alone, VASP made r²SCAN+rVV10 single points on the same structures for 1099 steps of smaller fragments without spin. Its barriers differed from our DFT code's by a mean 0.004 eV (0.6% of their mean size), and by at most 0.03."], "outcome": "The top is a saddle that was converged on DFT's forces, with a negative curvature along its mode. DFT relaxations from its two sides gave the structures before and after it. Those could stop at 0.05 eV/Å, so either may be a shelf and no true minimum.", "top_above_the_reactants_eV": {"rev-vdW-DF2": 0.46, "r²SCAN+rVV10": 0.58, "optB88-vdW": 0.4, "RPBE": 0.31, "range": "0.27 eV, 62% of their mean size (0.18 eV without RPBE)"}, "reaction_energy_eV": {"rev-vdW-DF2": -0.05, "r²SCAN+rVV10": 0.06, "optB88-vdW": -0.09, "RPBE": -0.25, "range": "0.31 eV, 276% of their mean size (0.15 eV without RPBE)", "signs": "differ"}, "rates": {"about": "By transition-state theory, at kT/h over the highest in free energy of the top and the two sides, with no tunnelling, diffusion or count of equivalent paths. Where two fragments meet, a constant is per site, and is to be multiplied by both coverages. The adsorbate's atoms vibrate harmonically on a rigid slab, with imaginary modes and those under 50 cm⁻¹ raised to that, which understates the entropy of what is loosely bound.", "°C": [200, 300, 400], "forward": {"rev-vdW-DF2_zero_point_change_to_the_top_eV": -0.03, "rev-vdW-DF2_prefactor_over_the_top_at_300_°C_per_s": "1.2e+13", "log10_rate_constant_per_s": {"rev-vdW-DF2": [8.4, 9.3, 9.9], "r²SCAN+rVV10": [7.2, 8.3, 9.0], "optB88-vdW": [9.0, 9.8, 10.3], "RPBE": [10.1, 10.6, 11.0], "range": [2.9, 2.3, 2.0], "range_without_RPBE": [1.8, 1.5, 1.3]}}, "backward": {"rev-vdW-DF2_zero_point_change_to_the_top_eV": 0.01, "rev-vdW-DF2_prefactor_over_the_top_at_300_°C_per_s": "2.7e+12", "log10_rate_constant_per_s": {"rev-vdW-DF2": [6.9, 7.9, 8.5], "r²SCAN+rVV10": [6.9, 7.8, 8.5], "optB88-vdW": [7.1, 8.0, 8.7], "RPBE": [6.4, 7.5, 8.2], "range": [0.7, 0.5, 0.5], "range_without_RPBE": [0.2, 0.2, 0.2]}}}, "in_rev-vdW-DF2": {"apart": {"CF2C(O)O*": "O to 1 Ir (×2); C to 1 Ir", "F*": "F to 1 Ir", "CFC(O)O*": "O to 1 Ir; C to 2 Ir"}, "along_the_path": {"before": {"eV_against_the_top_on_the_structures_mesh": -0.14, "parting_C4–F6_Å": 1.4, "bonded": "O to 1 Ir; C to 1 Ir"}, "top": {"eV_against_the_top_on_the_structures_mesh": 0.0, "parting_C4–F6_Å": 1.74, "bonded": "O to 1 Ir; C to 1 Ir; F to 1 Ir"}, "after": {"eV_against_the_top_on_the_structures_mesh": -0.26, "parting_C4–F6_Å": 2.68, "bonded": "O to 1 Ir; C to 1 Ir; F to 1 Ir"}}, "at_the_top": {"bonds_to_the_slab_Å": {"O3–Ir(s)": [2.03], "C4–Ir(s)": [1.99], "F6–Ir(s)": [2.15]}, "own_bonds_Å": {"O1–C2": 1.21, "C2–O3": 1.32, "C2–C4": 1.55, "C4–F5": 1.32, "C4–F6": 1.74}, "bader_charge_e": -0.84, "bader_charges_e": {"O1": -1.05, "C2": 1.64, "O3": -1.0, "C4": 0.73, "F5": -0.62, "F6": -0.53}, "work_function_eV": {"clean": 5.75, "with_it": 6.59}, "d_band_centre_of_the_bonded_atoms_when_clean_eV": -2.13, "largest_move_of_a_slab_atom_Å": 0.15, "wavenumbers_cm-1": "226i 63 103 118 135 244 275 311 328 344 475 524 705 735 919 1135 1166 1705", "structure_Å": "O1 0.00 0.00 3.89; C2 0.35 0.31 2.78; O3 -0.17 1.30 2.07; C4 1.50 -0.46 2.07; F5 2.13 -1.26 2.91; F6 2.58 0.90 2.11; Ir(s) -0.05 1.42 0.06; Ir(s) 1.35 -0.96 0.15; Ir(s) 2.75 1.41 0.02"}}, "run_times": ["a search for a fragment's poses with the learned potential PET-MAD (102 atoms): 746 s on 16 vCPUs (AMD EPYC).", "a search for a step's saddles with the learned potential PET-MAD (102 atoms): 489 s on 16 vCPUs (AMD EPYC).", "rev-vdW-DF2 search for a saddle and its ends in our DFT code, with the learned potential PET-MAD choosing the steps, 2 runs (102 atoms): 579 to 2,848 s each on 16 vCPUs (AMD EPYC, Intel Xeon).", "rev-vdW-DF2 relaxation of a slab in our DFT code (96 atoms): 58 s on 16 vCPUs (AMD EPYC).", "rev-vdW-DF2 single point on a slab in our DFT code, with a search for lower electronic states, 3 runs (96 to 102 atoms): 30 to 685 s each on 16 vCPUs (AMD EPYC, Intel Xeon).", "r²SCAN+rVV10 single point on a slab in our DFT code, with a search for lower electronic states, 2 runs (96 to 102 atoms): 206 to 277 s each on 16 vCPUs (AMD EPYC).", "optB88-vdW single point on a slab in our DFT code, with a search for lower electronic states, 2 runs (96 to 102 atoms): 52 to 99 s each on 16 vCPUs (AMD EPYC, Intel Xeon).", "RPBE single point on a slab in our DFT code, with a search for lower electronic states, 2 runs (96 to 102 atoms): 39 to 71 s each on 16 vCPUs (AMD EPYC).", "searches for saddles and their ends with a learned potential, and not DFT (102 atoms): 22 s on one shared H100.", "rev-vdW-DF2 force constants of an adsorbate by finite differences in our DFT code (102 atoms): 3,135 s on 16 vCPUs (Intel Xeon)."]}